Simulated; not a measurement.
{"formula": "Zn3FeInO6", "space_group": "R3m", "property": "band gap", "method": {"name": "HSE06, without phonons or spin–orbit coupling", "program": "dft", "known_error": "In our tests on 44 magnetic insulators of 3d metals, HSE06 missed the measured gap, mostly an edge of absorption, by 0.7 eV on average, and was usually too wide."}, "notes": ["Whether the gap is direct is judged in the zone of the magnetic cell, which is twice as large as the crystal's primitive cell and folds its bands.", "Excitations within a partly filled d shell can absorb light far below this gap.", "HSE06 with spin–orbit coupling isn't set up here for magnets.", "Spin–orbit coupling, which is left out, may change this gap.", "The remaining notes are on the crystal's structure and ground state.", "r²SCAN+U can choose the wrong magnetic order, or give one to a crystal that really has none."], "caution": "The crystal's structure or ground state is in some doubt; see the notes after the results.", "structure": {"cell": {"a": 3.297, "c": 41.678}, "sites": [["Zn", "3a", 0, 0, 0], ["Zn", "3a", 0, 0, 0.1261], ["Zn", "3a", 0, 0, 0.521], ["Fe", "3a", 0, 0, 0.3964], ["In", "3a", 0, 0, 0.2605], ["O", "3a", 0, 0, 0.0633], ["O", "3a", 0, 0, 0.1734], ["O", "3a", 0, 0, 0.348], ["O", "3a", 0, 0, 0.4451], ["O", "3a", 0, 0, 0.568], ["O", "3a", 0, 0, 0.9532]], "relaxed_in": "r²SCAN+U (U = 2.5 eV on Fe)", "starting_structure": "a calculated one, made by putting other elements into a structure from the Materials Project or the Crystallography Open Database and relaxing it with the learned potential PET-OMat"}, "values": {"band_gap_eV": 3.06, "gap_type": "direct", "least_direct_gap_eV": 3.06, "band_gap_with_spin_orbit_eV": null, "sizes_of_the_largest_moments_within_atomic_spheres_μB": {"Fe": 3.85, "O": 0.1}}, "ground_state": {"method": "r²SCAN+U", "program": "dft", "energy_above_hull_meV_per_atom": 10, "band_gap_eV": 1.85, "magnetic_order": "antiferromagnetic"}, "notes_on_the_results": {"notes": ["The remaining notes are on the crystal's structure and ground state.", "A non-collinear magnetic order, of which none was calculated, is likely to be lower.", "In its magnetic order, a distortion shifts atoms by up to 0.02 Å, which is averaged out in the structure that is given."]}, "run_times": {"this_property": ["HSE06 single point with band energies (22 atoms, 30 k-points, bands at 8 k-points, spin-polarised): 1.8 min on 16 vCPUs (AMD EPYC)."]}}